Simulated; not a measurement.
{"series": "Defects on a site of Nb in bcc Nb", "what_changes": "the guest", "about": "These values are gathered from the members' own records, and the series may have further members that aren't given here. A pair of members is compared in the methods that have both. The methods disagree on it if two put it in opposite orders, each by more than any stated margin, and it's otherwise too close to tell if one is within that margin. Signs are counted likewise. A percentage is null where the mean size is within the margin. Agreement between methods doesn't show that they're right.", "quantities": [{"quantity": "the relaxation volume, in Å³", "methods_and_checks": ["Plane-wave PAW DFT, from supercells' stresses, with each method on its own lattice. On about 4×4×4 k-points the main method (PBEsol, or RPBE in Fe, Co and Ni) missed 63 measured volumes of solutes and vacancies in elemental metals by just over 25% of their mean size on average, with every clear sign right, which narrowly fails a mark that was set beforehand. It was worst in iron and for both vacancies that were checked, whose contractions came out about twice the measured ones. No compound was checked. The series' departures from straight lines depend on the k-mesh, and are unsure."], "members": [{"member": "Ag on a site of Nb", "PBEsol": -1.1, "r²SCAN": -1.1, "RPBE": -0.4}, {"member": "Al on a site of Nb", "PBEsol": -2.2, "r²SCAN": -2.5, "RPBE": -2.4}, {"member": "Au on a site of Nb", "PBEsol": -1.7, "r²SCAN": -2.0, "RPBE": -1.5}, {"member": "Be on a site of Nb", "PBEsol": -7.1, "r²SCAN": -7.4, "RPBE": -7.5}, {"member": "Cd on a site of Nb", "PBEsol": 1.7, "r²SCAN": 1.9, "RPBE": 2.6}, {"member": "Co on a site of Nb", "PBEsol": -8.1, "r²SCAN": -7.2, "RPBE": -8.2}, {"member": "Cu on a site of Nb", "PBEsol": -5.7, "r²SCAN": -6.0, "RPBE": -5.3}, {"member": "Fe on a site of Nb", "PBEsol": -8.1, "r²SCAN": -6.8, "RPBE": -7.9}, {"member": "Ga on a site of Nb", "PBEsol": -3.1, "r²SCAN": -3.3, "RPBE": -2.9}, {"member": "Ge on a site of Nb", "PBEsol": -3.6, "r²SCAN": -3.9, "RPBE": -3.6}, {"member": "Hf on a site of Nb", "PBEsol": 3.4, "r²SCAN": 3.7, "RPBE": 4.1}, {"member": "In on a site of Nb", "PBEsol": 2.9, "r²SCAN": 3.1, "RPBE": 3.6}, {"member": "Ir on a site of Nb", "PBEsol": -5.1, "r²SCAN": -5.8, "RPBE": -5.7}, {"member": "Li on a site of Nb", "PBEsol": -2.9, "r²SCAN": -2.7, "RPBE": -2.5}, {"member": "Mg on a site of Nb", "PBEsol": 1.7, "r²SCAN": 1.9, "RPBE": 2.2}, {"member": "Mn on a site of Nb", "PBEsol": -7.4, "r²SCAN": -3.8, "RPBE": -7.6}, {"member": "Mo on a site of Nb", "PBEsol": -2.6, "r²SCAN": -2.8, "RPBE": -2.9}, {"member": "P on a site of Nb", "PBEsol": -7.0, "r²SCAN": -7.2, "RPBE": -7.3}, {"member": "Pd on a site of Nb", "PBEsol": -3.8, "r²SCAN": -4.1, "RPBE": -3.6}, {"member": "Pt on a site of Nb", "PBEsol": -4.1, "r²SCAN": -4.7, "RPBE": -4.4}, {"member": "Re on a site of Nb", "PBEsol": -3.9, "r²SCAN": -4.3, "RPBE": -4.5}, {"member": "Rh on a site of Nb", "PBEsol": -5.1, "r²SCAN": -5.6, "RPBE": -5.4}, {"member": "Ru on a site of Nb", "PBEsol": -5.2, "r²SCAN": -5.7, "RPBE": -5.6}, {"member": "S on a site of Nb", "PBEsol": -4.0, "r²SCAN": -3.6, "RPBE": -3.7}, {"member": "Sb on a site of Nb", "PBEsol": 2.4, "r²SCAN": 2.5, "RPBE": 2.6}, {"member": "Sc on a site of Nb", "PBEsol": 3.4, "r²SCAN": 4.0, "RPBE": 4.3}, {"member": "Si on a site of Nb", "PBEsol": -5.4, "r²SCAN": -5.9, "RPBE": -5.9}, {"member": "Sn on a site of Nb", "PBEsol": 2.8, "r²SCAN": 2.9, "RPBE": 3.2}, {"member": "Ta on a site of Nb", "PBEsol": 0.2, "r²SCAN": 0.0, "RPBE": 0.2}, {"member": "Ti on a site of Nb", "PBEsol": -1.1, "r²SCAN": -1.0, "RPBE": -0.9}, {"member": "W on a site of Nb", "PBEsol": -2.2, "r²SCAN": -2.6, "RPBE": -2.6}, {"member": "Y on a site of Nb", "PBEsol": 8.4, "r²SCAN": 9.9, "RPBE": 10.3}, {"member": "Zn on a site of Nb", "PBEsol": -3.6, "r²SCAN": -3.7, "RPBE": -3.1}, {"member": "a vacancy of Nb", "PBEsol": -7.9, "r²SCAN": -8.2, "RPBE": -8.1}], "agreement": {"margin": 0.7, "all methods": {"on_each_member's_sign": {"agree": 32, "disagree": 0, "too_close_to_tell": 2}, "on_each_pair's_order": {"agree": 470, "disagree": 6, "too_close_to_tell": 85}}, "r²SCAN against PBEsol": {"on_each_member's_sign": {"agree": 33, "disagree": 0, "too_close_to_tell": 1}, "on_each_pair's_order": {"agree": 479, "disagree": 6, "too_close_to_tell": 76}, "mean_difference": 0.0912, "mean_absolute_difference_as_percent_of_the_mean_size": 11.7, "mean_absolute_difference_in_changes_between_members_as_percent_of_their_mean_size": 15.9}, "RPBE against PBEsol": {"on_each_member's_sign": {"agree": 32, "disagree": 0, "too_close_to_tell": 2}, "on_each_pair's_order": {"agree": 485, "disagree": 0, "too_close_to_tell": 76}, "mean_difference": 0.138, "mean_absolute_difference_as_percent_of_the_mean_size": 10.3, "mean_absolute_difference_in_changes_between_members_as_percent_of_their_mean_size": 12.9}}}]}